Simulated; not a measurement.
{"formula": "Mg4InSn5", "space_group": "P4/mmm", "property": "orbital make-up of the electronic states", "method": {"name": "r²SCAN, with Löwdin's projections of the states", "program": "our DFT code", "known_error": "In our tests on 61 crystals, our DFT code and VASP agreed within 0.05 eV on a centre and 1 point on a share nine times in ten, but another choice of orbitals often changes a share by 10 to 60% of itself, and typically moves a centre by 0.1 eV, or by 0.3 for an early metal's d and 0.7 for a metal's p."}, "notes": ["Our DFT code projects the states on free atoms' orbitals, made orthogonal by Löwdin's method, and our own script averages over energy, so counts and shares are approximate.", "A shell's centre is the mean energy of the middle 80% of its filled states, over all its element's atoms, and its marks are the means around their 10% and 90% points. Its count includes its share of the bonds, so a formally empty shell has one too.", "Energies are from the Fermi level, and states are counted down to −17 eV. A shell may have gaps between its marks, so its centre is a mean and needn't be a level. Weight in a distant band can pull a mark far out, and the centre too.", "Densities of states are of both spins, and are converged to about 5%, except beside narrow peaks and in dips. Those at the Fermi level are averaged over about 0.1 eV, so beside a steep edge they take in its tail.", "The rest of the states lies in shells that aren't named, such as most elements' outer s, or in no orbital, as between the atoms. Most metals' empty p shells aren't projected on, so their neighbours' counts and shares take in part of that weight.", "These states are calculated without spin–orbit coupling, which would split In 5p and Sn 5p.", "The remaining notes are on the crystal's structure and ground state.", "r²SCAN puts grey tin, the reference for Sn, about 0.1 eV per atom too far below white tin, the metal (against the real difference in Mehl et al., arXiv:2010.07168). So a metal's formation energy can be about 0.1 eV too high for each Sn atom, as our fit to measured intermetallics also finds, with a wide scatter. That changes its energy above the hull only where elemental Sn is a competing phase."], "values": {"filled_shells": {"In 5s": {"electrons_per_atom": 1.5, "centre_eV": -4.13, "lower_mark_eV": -7.8, "upper_mark_eV": -0.8}, "In 5p": {"electrons_per_atom": 1.5, "centre_eV": -4.01, "lower_mark_eV": -8.9, "upper_mark_eV": -0.7}, "Sn 5s": {"electrons_per_atom": 1.7, "centre_eV": -7.04, "lower_mark_eV": -9.8, "upper_mark_eV": -2.1}, "Sn 5p": {"electrons_per_atom": 3.1, "centre_eV": -3.04, "lower_mark_eV": -7.0, "upper_mark_eV": -0.6}}, "states_at_the_fermi_level_per_eV_per_atom": 0.44, "mean_states_per_eV_per_atom_in_ranges_from_the_fermi_level": {"−1.5 to 0 eV": 0.4, "−0.3 to 0 eV": 0.4, "0 to 0.3 eV": 0.41, "0 to 1.5 eV": 0.43}, "shares_at_the_fermi_level_percent": {"Sn 5p": 59, "Sn 5s": 8, "In 5p": 6, "In 5s": 4, "the rest": 23}, "states_at_the_fermi_level_per_eV_per_atom_of_its_element": {"In 5s": 0.19, "In 5p": 0.25, "Sn 5s": 0.071, "Sn 5p": 0.52}}, "structure": {"cell": {"a": 3.289, "c": 22.469}, "sites": [["Mg", "2g", 0, 0, 0.2113], ["Mg", "2g", 0, 0, 0.4041], ["In", "1a", 0, 0, 0], ["Sn", "1d", 0.5, 0.5, 0.5], ["Sn", "2h", 0.5, 0.5, 0.1158], ["Sn", "2h", 0.5, 0.5, 0.3077]], "relaxed_in": "r²SCAN", "starting_structure": "a calculated one from the Alexandria database"}, "ground_state": {"method": "r²SCAN", "program": "our DFT code", "energy_above_hull_meV_per_atom": 119, "magnetic_order": "none"}, "notes_on_the_results": {"notes": ["Within 1.5 eV of the Fermi level the density of states, per eV and atom and averaged over about 0.1 eV, is highest (0.51) at the upper end of that range. Within 1.5 eV of the Fermi level it is lowest (0.36) at −1.45 eV."]}, "run_times": {"this_property": ["Our DFT code, r²SCAN single point with density of states (10 atoms, 363 k-points, 1,200-point k-mesh for the density of states): 20 s on 16 vCPUs (AMD EPYC)."]}}